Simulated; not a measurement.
{"formula": "MgAg", "space_group": "Pm-3m", "property": "the elastic constants, and the bulk, shear and Young's moduli", "method": {"name": "small strains, starting from the crystal as relaxed in optB86b-vdW", "program": "VASP 6.6.1", "run_in": "optB86b-vdW", "as_run": ["VASP strained the relaxed crystal, in optB86b-vdW."], "in_general": "The cell is strained slightly along each independent direction, its atoms are relaxed, and the elastic constants are read from the stresses, in the ground state's own method and magnetic order. The moduli are Hill's means for a dense polycrystal at 0 K. They say how a perfect crystal gives at first, and nothing of when it yields or breaks. Our DFT code, VASP or ABINIT gives the forces and stresses, and our own scripts fit the constants to them. Outside our DFT code they also relax the atoms, and they correct VASP's stress for its cutoff."}, "notes": ["VASP strained the relaxed crystal, in optB86b-vdW."], "caution": "Some of these results are doubtful; see the notes after them.", "values": {"bulk_modulus_in_GPa": 70, "shear_modulus_in_GPa": 30, "Young's_modulus_in_GPa": 79}, "structure": {"cell": {"a": 3.303}, "sites": [["Mg", "1a", 0, 0, 0], ["Ag", "1b", 0.5, 0.5, 0.5]], "relaxed_in": "optB86b-vdW", "starting_structure": "a measured one from the Crystallography Open Database"}, "notes_on_the_results": {"notes": ["Elastic constants in GPa (atoms relaxed under strains of about 2%): C₁₁ = 87.4, C₁₂ = 60.8, C₄₄ = 51.0.", "A polycrystal, by Hill's mean: bulk modulus 69.7 GPa, shear modulus 29.9 GPa, Young's modulus 78.5 GPa, Poisson's ratio 0.31. The crystal is so anisotropic that the mean is only a rough guide, since Reuss's and Voigt's bounds put the shear modulus between 23.9 and 35.9 GPa."]}, "run_times": {"this_calculation": ["The learned potential PET-OMat, finite-difference Hessian to precondition DFT's relaxation, 2 runs (2 atoms): 1 s each on 4 vCPUs (Intel Xeon).", "VASP, optB86b-vdW relaxation in a fixed cell for the elastic constants, 2 runs (2 atoms, 25×25×25 k-mesh, 1 step): 4.5 to 5.4 min each on 16 vCPUs.", "Together these used 2.6 vCPU-hours."]}}